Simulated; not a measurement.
{"formula": "CsK4I5", "space_group": "Immm", "property": "lattice thermal conductivity", "of": {"temperature_K": 600}, "method": {"name": "the phonons' Boltzmann equation with three-phonon, four-phonon and isotope scattering, and wave-like tunnelling between branches, on forces from r²SCAN+rVV10", "program": "The DFT code, phono3py 4.13 and FourPhonon 1.3, with our own scripts for the force constants", "known_error": "In our tests near 300 K, some in PBEsol, crystals that were too anharmonic for this method or had imaginary modes came out at 0.3 to 4 times the measured value."}, "notes": ["Cs and K are ordered here on sites with like surroundings, over which a real sample may mix them at random. The conductivity is the ordered model's. Scattering by disorder is left out, so the disordered alloy's may be several times lower, above all where it mixes unlike masses.", "An element's sites are numbered in the order in which the structure lists them.", "Wavevectors q are in the reciprocal axes of the conventional cell.", "The values leave out spin–orbit coupling.", "The remaining notes are on the crystal's structure and ground state.", "The gap of a halide in r²SCAN+rVV10 is typically 25 to 35% too narrow, by our tests.", "With spin–orbit coupling a gap in r²SCAN+rVV10 is usually too narrow, so it needn't be nearer the real one than the gap without."], "caution": "Some of these results are doubtful; see the notes after them.", "values": {"conductivity_W_per_m_K": null}, "structure": {"cell": {"a": 5.022, "b": 7.202, "c": 25.351}, "sites": [["Cs", "2a", 0, 0, 0], ["K", "4i", 0, 0, 0.2054], ["K", "4i", 0, 0, 0.3986], ["I", "2d", 0.5, 0, 0.5], ["I", "4j", 0.5, 0, 0.1106], ["I", "4j", 0.5, 0, 0.302]], "relaxed_in": "r²SCAN+rVV10", "starting_structure": "a calculated one from the Alexandria database"}, "ground_state": {"method": "r²SCAN+rVV10", "program": "dft", "energy_above_hull_meV_per_atom": 21, "magnetic_order": "none"}, "notes_on_the_results": {"notes": ["The conductivity isn't settled, since in displacements as large as thermal motion's at 600 K the cubic forces are 47.2% of the harmonic ones, and we trust force constants of the lattice at rest only up to 30%. The fitted force constants give no imaginary phonon.", "Its phonons' widths are on average 23.0% of their frequencies, counting none as over 100%, where we trust this perturbation theory only up to 8%. Without four-phonon scattering, whose calculated rates are unsure once they are so high, the mean width would be 7.2%. The solution itself came to 0.49 W/(m K), as a mean over directions. That and the figures below may be far off, and count as no values. In our tests, crystals that were too anharmonic mostly came out at 0.4 to 0.9 times their measured conductivities, but CuI at 4 times. The force constants were fitted to the forces in 128 randomly displaced supercells, with Born charges found by perturbation theory with r²SCAN.", "By direction, the solution came to 0.47 W/(m K) along a, 0.58 along b and 0.43 along c.", "The heat capacity is 0.90 MJ/(m³ K). In displacements as large as classical thermal motion's, the cubic forces are 47% of the harmonic ones. The strongest bonds set that figure, which says little of a loosely held atom. Over all the modes, most of which carry little heat, the phonons' widths are on average 23.0% of their frequencies, and would be 7.2% without four-phonon scattering. Four-phonon collisions make 34% of the scattering of those that carry the heat.", "Half of the heat is carried by phonons below 25 cm⁻¹, and nine tenths below 51, in a spectrum that reaches 140. Half is carried by free paths of over 5.1 nm, in modes that hold 2.9% of the heat capacity. Half is carried by phonons that are faster than 1.4 km/s, and half by those that live longer than 3.7 ps. These medians follow whichever modes still carry the heat, so more scattering can raise them.", "By frequency, in steps of 10 cm⁻¹ from zero, the shares of the heat are 13, 23, 27, 17, 10, 5 and 3%, with 3% above 70. By branch, counted from the lowest at each wavevector, the first 6 carry 28, 18, 14, 7, 6 and 4%, and the other 24 together 23%.", "These are the 8 modes with the largest shares of the heat on this mesh of 990 wavevectors, each with its number of equivalent wavevectors, its frequency, speed and lifetime, and their joint share: branch 1 at q = (1/15, 1/11, 1/3), ×8, 7 cm⁻¹, 0.96 km/s, 65 ps, 1.8%; branch 2 at q = (0, 1/11, 0), ×2, 4 cm⁻¹, 0.96 km/s, 190 ps, 1.6%; branch 1 at q = (0, 0, 1/3), ×2, 4 cm⁻¹, 0.93 km/s, 180 ps, 1.5%; branch 1 at q = (0, 1/11, 0), ×2, 4 cm⁻¹, 0.94 km/s, 180 ps, 1.4%; branch 1 at q = (1/15, 0, 0), ×2, 4 cm⁻¹, 0.94 km/s, 150 ps, 1.3%; branch 1 at q = (1/15, 0, 1/3), ×4, 6 cm⁻¹, 0.90 km/s, 94 ps, 1.3%; branch 2 at q = (1/15, 0, 1/3), ×4, 6 cm⁻¹, 0.93 km/s, 81 ps, 1.2%; branch 3 at q = (1/15, 1/11, 0), ×4, 14 cm⁻¹, 2.5 km/s, 11 ps, 1.1%. The modes nearest Γ also stand for the longer waves that the mesh misses, so their shares, and those of the lowest frequencies, depend on the mesh. The four-phonon rates are sampled at random, so the lifetime and share of a mode that is scattered mostly that way can be far off.", "It would be 47% higher without four-phonon scattering, the same with one isotope of each element, and the same by relaxation times, which treat every collision as resisting the flow. Tunnelling between modes gives 29% of it, or 0.14 W/(m K), which is left out of the shares of the heat above. Our own correction for the longest sound waves, which phono3py's mesh samples poorly, gives 5% of the conductivity. In grains of 100 nm, whose walls scatter every phonon, it is 0.45 W/(m K), or 92% as much. That includes 0.14 W/(m K) of tunnelling, which was calculated again with the walls' scattering added to the modes' widths. Of the heat in those grains, tunnelling aside, half is carried below 26 cm⁻¹ and nine tenths below 52, and the lowest three branches carry 55%. With tunnelling, the conductivity within such a grain is 0.43 W/(m K) along a, 0.52 along b and 0.40 along c. Tunnelling isn't calculated again for the mean values without four-phonon scattering and with one isotope of each element, but is held at 0.14 W/(m K).", "By the fitted force constants, the lowest optical mode at Γ is 24 cm⁻¹, moving the atoms mostly along b, with 62% of its kinetic energy on I (35% on I3 and 27% on I1), 28% on Cs and 10% on K (10% on K1); and the lowest mode of the waves that double the cell, at the zone-boundary point q = (0, 0, 1), is 12 cm⁻¹, moving the atoms mostly along b, with 61% of its kinetic energy on I (28% on I2 and 28% on I1), 29% on Cs and 10% on K. Under 40 cm⁻¹ the fit can be off by tens of cm⁻¹, and can hide a weak instability. A mode can be low because its atoms are heavy, so these shares needn't show which atom is held most loosely.", "At 600 K its phonons are strongly damped. Heat then also shifts their frequencies, which is left out, and can change the value by a third or more.", "A separate calculation of its harmonic spectrum, by frozen waves, found no imaginary mode at its own wavevectors."]}, "run_times": {"this_property": ["Drawing of randomly displaced supercells: 1 s on 4 vCPUs (AMD EPYC).", "r²SCAN+rVV10 single point, 62 runs: from 6 s (40 atoms, 4 k-points) to 19 s (50 atoms, 6 k-points) on 16 vCPUs (AMD EPYC), summing to 8.2 min.", "r²SCAN+rVV10 single point, 70 runs: from 8 s (30 atoms, 2 k-points) to 21 s (40 atoms, 2 k-points) on 4 vCPUs (AMD EPYC), summing to 15 min.", "r²SCAN DFPT permittivity and Born charges with their ground state (10 atoms, 25 k-points, further k-points of its own for the field's response): 14 s on 16 vCPUs (AMD EPYC).", "phono3py and FourPhonon, phonon Boltzmann transport with three-phonon scattering and randomly sampled four-phonon processes, after a fit of force constants to given forces (10 atoms, 990 three-phonon q-points): 4.0 min on 16 vCPUs (Intel Xeon).", "Together these used 4.3 vCPU-hours."]}}